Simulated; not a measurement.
{"formula": "Y2PdSn", "space_group": "Amm2", "property": "plasma frequency and Fermi velocity", "method": {"name": "r²SCAN", "program": "The DFT code and BoltzTraP2 26.3.1", "known_error": "In our tests on 28 metals, its plasma frequencies missed the measured ones by 13% in the median and were mostly too high, most of all in the magnets Fe and FeSn, at 1.7 and 2.6 times the measured."}, "notes": ["BoltzTraP2 interpolated the bands from 342 irreducible k-points. The sums over the Fermi surface are at 300 K, without spin–orbit coupling. The plasma frequency is Drude's, unscreened. All electrons are taken to have one mean free path λ, which isn't calculated. Correlations that make electrons heavier are left out."], "values": {"plasma_frequency_eV": 2.86, "rms_fermi_velocity_1e5_m_per_s": 4.1, "resistivity_times_mean_free_path_1e-16_ohm_m2": 26.1, "lowest_plasma_frequency_eV": 1.47, "highest_plasma_frequency_eV": 4.1, "resistivity_times_mean_free_path_along_best_axis_1e-16_ohm_m2": 13.6, "resistivity_times_mean_free_path_along_worst_axis_1e-16_ohm_m2": 70.7}, "structure": {"cell": {"a": 4.458, "b": 4.024, "c": 11.222}, "sites": [["Y", "2a", 0, 0, 0], ["Y", "2b", 0.5, 0, 0.2843], ["Pd", "2a", 0, 0, 0.7289], ["Sn", "2b", 0.5, 0, 0.5655]], "relaxed_in": "r²SCAN", "starting_structure": "a calculated one from the Open Quantum Materials Database"}, "ground_state": {"method": "r²SCAN", "program": "dft", "energy_above_hull_meV_per_atom": 60, "magnetic_order": "none"}, "notes_on_the_results": {"notes": ["The plasma frequency is 4.10 eV along b, 2.35 along a and 1.47 along c, with a root mean square of 2.86. On their own k-mesh, these sums have 0.47 states per eV and atom at the Fermi level.", "The resistivity times λ is 13.6 × 10⁻¹⁶ Ω m² along b, 36.2 along a and 70.7 along c, with a harmonic mean of 26.1.", "The remaining notes are on the crystal's structure and ground state.", "Another structure of this formula, one from Alexandria in space group P2_1/m, lies 43 meV per atom below the crystal."]}, "run_times": {"this_property": ["r²SCAN single point with band energies, 3 runs (4 atoms, 480 k-points): from 14 s (bands at 136 k-points) to 35 s (bands at 320 k-points) on 4 vCPUs (Intel Xeon), summing to 80 s.", "BoltzTraP2, band interpolation and Boltzmann transport, 2 runs (4 atoms, 3 bands): 3 s (136 irreducible k-points) and 4 s (342 irreducible k-points) on 4 vCPUs (AMD EPYC).", "Together these used 5.8 vCPU-minutes."]}}